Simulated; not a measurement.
{"formula": "ZrTi2Al4", "space_group": "I4/mmm", "property": "Bader charges", "method": {"name": "r²SCAN, with Bader's analysis of the density", "program": "our DFT code", "known_error": "In our tests on over 100 crystals, our DFT code's and VASP's mean charges of an element differed by 0.01 e in the median, and by about 0.3 e at most, in perchlorates, where our DFT code's match a calculation with all the electrons."}, "notes": ["A Bader charge is not an oxidation state: in a salt it's usually smaller, and in an alloy it also counts how the atoms share the space.", "Our own script averages the atoms' charges, and gives any maximum of the density on a bond between two like atoms of a non-metal or metalloid to those atoms.", "Electrons between the atoms, as in an electride, count as an atom's unless the density has a maximum there."], "caution": "The crystal's structure or ground state is in some doubt; see the notes after the results.", "structure": {"cell": {"a": 6.691, "c": 5.37}, "sites": [["Zr", "2a", 0, 0, 0], ["Ti", "4d", 0, 0.5, 0.25], ["Al", "8h", 0.3049, 0.3049, 0]], "relaxed_in": "r²SCAN", "starting_structure": "a calculated one from the Alexandria database"}, "values": {"mean_charges_e": {"Zr": 1.27, "Ti": 0.87, "Al": -0.75}, "mean_basin_volumes_Å3": {"Zr": 16.9, "Ti": 12.5, "Al": 19.6}}, "ground_state": {"method": "r²SCAN", "program": "our DFT code", "energy_above_hull_meV_per_atom": 31, "magnetic_order": "antiferromagnetic", "kind_of_order_is_decided_in_this_method": false}, "notes_on_the_results": {"notes": ["The remaining notes are on the crystal's structure and ground state.", "The magnetic order is undecided, since the lowest states are too close to rank with confidence. DFT often gives a metal weak moments that the real one lacks, so this one's may not be real.", "In its magnetic order, a distortion strains the crystal by up to 0.5% and shifts atoms by up to 0.02 Å, which is averaged out in the structure that is given."]}, "run_times": {"this_property": ["Our DFT code, r²SCAN single point with Bader charges (14 atoms, 384 k-points, spin-polarised): 32 s on 16 vCPUs (AMD EPYC)."]}}